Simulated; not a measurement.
{"material": "ZrO2 with La on 6.25% of the cation sites and compensating vacancies on 1.56% of the O sites, with the dopants in quasi-random arrangement 2, stress-free", "series": ["ZrO2 with 2 La on cation sites and 1 anion vacancy, in a cell of 32 formula units, stress-free: the dopants' arrangement changes", "ZrO2 with 2 X on cation sites and 1 anion vacancy, in a cell of 32 formula units, with the dopants in quasi-random arrangement 2, stress-free: the element X changes", "ZrO2 with 2n La on cation sites and n anion vacancies, in a cell of 32 formula units, with the dopants in quasi-random arrangement 2, stress-free: the number n changes"], "method": "Plane-wave PAW DFT in our DFT code, with static nuclei, in a neutral periodic cell of 32 formula units, Zr30La2O63. Structures were searched with the learned potential PET-MAD, which also proposed the steps, and relaxed on r²SCAN+rVV10's forces at the k-point (¼, ¼, ¼). Values in r²SCAN, PBEsol and LDA are each relaxed again in that functional, on its own lattice, and HSE06's are single points on the r²SCAN+rVV10 structures. Energies, gaps and charges are taken on four k-points that include Γ, after a search for lower electronic states, which also tries spin in the main method, and in the others if the gap is narrow. A gap is between the last filled and the first empty level there, a defect's included. The smooth cutoff is centred at 570 eV, or 510 eV in HSE06. The cell's edges are free and its angles held. The polar phase's long axis is a, its polar and spacer layers alternate along b, and its polar axis is c. Space groups are those of the pure oxides. The starting state was tested for a plateau by relaxing its atoms further, towards 0.001 eV/Å, and then its cell if they moved, and any fall of over 0.5 meV per formula unit was kept. The reversed states and any minimum on a route weren't tested so. The cations are in one fixed quasi-random arrangement. Coordinations are Hoppe's effective ones, with their weighted bond lengths. The dopants' and vacancies' sites aren't searched again in the reversed state, so it can differ in energy. Uniform reversal is a climbing elastic band on which the rows of anions along c are held in step, as is the ions' net shift along a and b. The atoms are otherwise free. A barrier is its top over the starting state. That top wasn't tested for a second unstable direction, so a lower way may lie beside it. The polarisation is half the charge that a reversal moves along c, by Berry phases. Those phases, and the images' and the reversed state's energies, are at (¼, ¼, ¼). The steepest slope is the field along c at which the band's own path would run downhill throughout. Nothing is relaxed in a field, so it only estimates the intrinsic coercive field. Real films switch by nuclei and moving walls, at lower fields. The free path holds no atoms, and its barrier depends on the cell's size. It was searched with PET-MAD, on which its way between the saddles rests. The other methods have only the saddle that is highest in the main one.", "known_errors": ["The checks against measurements give mean differences, for r²SCAN+rVV10 unless another method is named. Our marks were set beforehand. A value's is in brackets, and changes between compositions or stresses have to be within 50% of their size, with 80% going the right way.", "The polarisation by the tetragonal route, against spontaneous ones inferred from Y-doped HfO2 films: 12% off on 3 values (mark 20%). This met our marks.", "That polarisation, against √3 times the remanent one of (111) HfO2 films with Ce, Y or Zr: 2.1 times as large on 5 values (mark 20%); the changes are 46% off; 2 of 2 go the right way. This missed our marks. A remanent value counts only the part of a film that is polar and switches.", "The steepest slope of a uniform reversal's energy against its polarisation, on the route where it's least, against the coercive fields along c of (111) HfO2 films with Ce, Y or Zr: 7.7 times as large on 5 values (mark 50%). This missed our marks. Films switch by nuclei and moving walls.", "Barriers have no measured values. Other dopants weren't checked, nor the effects of vacancies or strain.", "VASP's r²SCAN+rVV10 differs by 4% on 22 barriers (of 74 meV per formula unit on average).", "In undoped crystals, on 24 barriers (of 106 meV per formula unit on average), the differences from the RPA are 5% for r²SCAN+rVV10, 7% for r²SCAN, 5% for PBEsol, 9% for LDA and 12% for HSE06.", "The free path is searched twice, the second time harder, and the lower sound one is kept. ", "Our DFT code warns that the Berry phases' mesh is coarse, but 2×2×4 k-points changed 15 polarisations by 0.3% at most.", "Another quasi-random arrangement of the dopants changed 48 uniform barriers by 11% on average, and 37 meV per formula unit at most."], "doubts": ["Some of these results are doubtful; see the notes after them."], "starting_state": {"r²SCAN+rVV10": {"a_b_c_A": [5.282, 5.116, 5.131], "volume_per_cation_site_A3": 34.67, "by_element": {"La": {"coordination": 7.3, "bond_A": 2.436, "bader_charge_e": 2.16}, "Zr": {"coordination": 6.5, "bond_A": 2.141, "bader_charge_e": 2.69}, "O": {"coordination": 3.3, "bond_A": 2.147, "bader_charge_e": -1.35}}, "mean_anion_shifts_from_fluorite_A": {"tetragonal_along_a": 0.312, "polar_along_c": 0.218, "antipolar_along_c": 0.207}}, "gap_eV": {"r²SCAN+rVV10": 4.28, "HSE06": 5.42}}, "uniform_reversal": {"by the tetragonal structure": {"motion": "The threefold oxygens go back through their fluorite sites, and the same layers end polar.", "barrier_meV_per_formula_unit": {"r²SCAN+rVV10": 16.6, "r²SCAN": 16.6, "PBEsol": 15.5, "HSE06": 16.5}, "polarisation_uC_per_cm2": {"r²SCAN+rVV10": 44.4, "r²SCAN": 42.6, "PBEsol": 44.4}, "steepest_slope_as_a_field_there_and_back_MV_per_cm": {"r²SCAN+rVV10": [3.7, 7.6], "r²SCAN": [3.8, 7.2], "PBEsol": [3.8, 7.4]}, "reversed_state's_energy_meV_per_formula_unit": {"r²SCAN+rVV10": 7.3, "r²SCAN": 8.0, "PBEsol": 6.9}, "r²SCAN+rVV10": {"tetragonal_minimum": "yes", "anions'_mean_travel_against_the_cations_A": 0.49, "effective_charge_of_an_anion_over_that_travel_e": -1.99, "images": {"charge_switched_uC_per_cm2": [0.0, 5.3, 10.6, 16.3, 20.6, 30.2, 39.8, 52.7, 63.8, 72.0, 80.4, 83.3, 88.8], "energy_meV_per_formula_unit": [0.0, 1.9, 5.9, 9.0, 9.6, 6.8, 4.3, 10.4, 16.7, 14.9, 16.5, 12.0, 7.3], "largest_force_left_eV_per_A": 0.03}}, "top": {"r²SCAN+rVV10": {"a_b_c_A": [5.269, 5.128, 5.131], "volume_per_cation_site_A3": 34.66, "by_element": {"La": {"coordination": 7.5, "bond_A": 2.43, "bader_charge_e": 2.15}, "Zr": {"coordination": 6.3, "bond_A": 2.138, "bader_charge_e": 2.69}, "O": {"coordination": 3.2, "bond_A": 2.145, "bader_charge_e": -1.35}}, "mean_anion_shifts_from_fluorite_A": {"tetragonal_along_a": 0.281, "polar_along_c": -0.127, "antipolar_along_c": -0.092}}, "gap_eV": {"r²SCAN+rVV10": 4.39, "HSE06": 5.52}}}, "with the layers changing roles": {"motion": "The spacer layers turn polar as the polar ones turn into spacers. Halfway is the Pbcn structure, or the tetragonal one where the antipolar shift vanishes.", "barrier_meV_per_formula_unit": {"r²SCAN+rVV10": 44.6, "r²SCAN": 45.1, "PBEsol": 43.1, "HSE06": 47.6}, "polarisation_uC_per_cm2": {"r²SCAN+rVV10": 46.3, "r²SCAN": 44.2, "PBEsol": 46.5}, "reversed_state's_energy_meV_per_formula_unit": {"r²SCAN+rVV10": 39.8, "r²SCAN": 40.4, "PBEsol": 38.2}, "no_field": "In r²SCAN+rVV10, r²SCAN and PBEsol the band takes another way, or is too irregular for one.", "antipolar_shift_near_halfway_A": {"r²SCAN+rVV10": 0.02, "r²SCAN": 0.02, "PBEsol": 0.02}, "r²SCAN+rVV10": {"anions'_mean_travel_against_the_cations_A": 0.515, "effective_charge_of_an_anion_over_that_travel_e": -1.98, "images": {"charge_switched_uC_per_cm2": [0.0, 5.4, 11.1, 17.4, 24.2, 32.0, 41.9, 50.9, 58.8, 68.5, 72.4, 79.3, 87.5, 89.0, 89.3, 89.6, 90.8, 92.6], "energy_meV_per_formula_unit": [0.0, 2.3, 6.9, 10.4, 11.0, 10.1, 11.2, 19.9, 30.9, 37.7, 36.7, 29.2, 20.3, 32.6, 44.5, 43.3, 40.7, 39.8], "largest_force_left_eV_per_A": 0.08}}, "top": {"r²SCAN+rVV10": {"a_b_c_A": [5.301, 5.11, 5.12], "volume_per_cation_site_A3": 34.67, "by_element": {"La": {"coordination": 6.4, "bond_A": 2.376, "bader_charge_e": 2.12}, "Zr": {"coordination": 6.5, "bond_A": 2.141, "bader_charge_e": 2.68}, "O": {"coordination": 3.3, "bond_A": 2.147, "bader_charge_e": -1.34}}, "mean_anion_shifts_from_fluorite_A": {"tetragonal_along_a": 0.358, "polar_along_c": -0.274, "antipolar_along_c": 0.257}}, "gap_eV": {"r²SCAN+rVV10": 3.75, "HSE06": 4.82}}}, "across the cation planes": {"motion": "The threefold oxygens go on through a plane of cations, by the Pbcm structure. That moves charge the opposite way to the other two routes.", "barrier_meV_per_formula_unit": {"r²SCAN+rVV10": 159.6, "r²SCAN": 168.1, "PBEsol": 157.7, "HSE06": 186.3}, "polarisation_uC_per_cm2": {"r²SCAN+rVV10": 70.9, "r²SCAN": 71.7, "PBEsol": 71.2}, "steepest_slope_as_a_field_there_and_back_MV_per_cm": {"r²SCAN+rVV10": [15.4, 16.3], "r²SCAN": [16.0, 17.0], "PBEsol": [15.7, 16.8]}, "reversed_state's_energy_meV_per_formula_unit": {"r²SCAN+rVV10": 15.8, "r²SCAN": 15.8, "PBEsol": 13.1}, "r²SCAN+rVV10": {"anions'_mean_travel_against_the_cations_A": 0.778, "effective_charge_of_an_anion_over_that_travel_e": -2.0, "images": {"charge_switched_uC_per_cm2": [0.0, 8.4, 17.5, 31.9, 51.3, 74.2, 88.4, 104.5, 120.2, 132.6, 141.8], "energy_meV_per_formula_unit": [0.0, 7.9, 30.4, 72.6, 131.9, 159.4, 150.2, 116.1, 63.3, 26.3, 15.8], "largest_force_left_eV_per_A": 0.04}}, "top": {"r²SCAN+rVV10": {"a_b_c_A": [5.32, 5.044, 5.087], "volume_per_cation_site_A3": 34.12, "by_element": {"La": {"coordination": 6.7, "bond_A": 2.4, "bader_charge_e": 2.14}, "Zr": {"coordination": 6.0, "bond_A": 2.126, "bader_charge_e": 2.67}, "O": {"coordination": 3.0, "bond_A": 2.122, "bader_charge_e": -1.34}}, "mean_anion_shifts_from_fluorite_A": {"tetragonal_along_a": 0.357, "polar_along_c": 0.622, "antipolar_along_c": 0.623}}, "gap_eV": {"r²SCAN+rVV10": 3.69, "HSE06": 4.78}}}}, "easiest_uniform_route": {"r²SCAN+rVV10": "by the tetragonal structure", "r²SCAN": "by the tetragonal structure", "PBEsol": "by the tetragonal structure", "HSE06": "by the tetragonal structure"}, "lowest_free_path_found": {"search": "PET-MAD relaxed 14 paths, towards 3 reversed states. The one that was kept, by its r²SCAN+rVV10 top, began as the route by the tetragonal structure, taken as a moving front. It has 2 high summits in PET-MAD, of which r²SCAN+rVV10 refined 1.", "barrier_meV_per_formula_unit": {"r²SCAN+rVV10": 10.0, "r²SCAN": 10.3, "PBEsol": 9.4, "HSE06": 11.4}, "note": "Its rows of oxygen are in step at its top, as at a saddle of uniform reversal, though a single atom can lead the motion there. That top is lower than the bands above found.", "r²SCAN+rVV10": {"barrier_eV_per_cell": 0.32, "rows_of_oxygen_at_the_top": {"under a fifth of the way": 0, "on their way": 0, "over four fifths of the way": 8}}, "top": {"r²SCAN+rVV10": {"a_b_c_A": [5.3, 5.099, 5.129], "volume_per_cation_site_A3": 34.65, "by_element": {"La": {"coordination": 6.8, "bond_A": 2.398, "bader_charge_e": 2.15}, "Zr": {"coordination": 6.6, "bond_A": 2.143, "bader_charge_e": 2.69}, "O": {"coordination": 3.3, "bond_A": 2.149, "bader_charge_e": -1.35}}, "mean_anion_shifts_from_fluorite_A": {"tetragonal_along_a": 0.327, "polar_along_c": -0.254, "antipolar_along_c": -0.237}}, "gap_eV": {"r²SCAN+rVV10": 4.23, "HSE06": 5.34}}}, "changes": {"from": "ZrO2 with La on 6.25% of the cation sites and compensating vacancies on 1.56% of the O sites, stress-free", "the barrier to uniform reversal by the tetragonal structure, in meV per formula unit": {"r²SCAN+rVV10": -30.5, "r²SCAN": -31.1, "PBEsol": -27.5, "HSE06": -27.9, "methods_agree_on_the_sign": "yes among these, but the polar phase isn't kept in LDA"}, "the barrier to uniform reversal with the layers changing roles, in meV per formula unit": {"r²SCAN+rVV10": 7.7, "r²SCAN": 10.5, "PBEsol": 9.0, "HSE06": 13.0, "methods_agree_on_the_sign": "yes among these, but the polar phase isn't kept in LDA", "note": "The other case's record lists a doubt on this."}, "the barrier to uniform reversal across the cation planes, in meV per formula unit": {"r²SCAN+rVV10": 35.9, "r²SCAN": 33.6, "PBEsol": 31.3, "HSE06": 33.7, "methods_agree_on_the_sign": "yes among these, but the polar phase isn't kept in LDA"}, "the barrier on the lowest free path found, in meV per formula unit": {"r²SCAN+rVV10": -20.6, "r²SCAN": -18.8, "PBEsol": -18.7, "HSE06": -15.9, "methods_agree_on_the_sign": "yes among these, but the polar phase isn't kept in LDA", "note": "The two paths lead to different reversed states, by different routes, which the methods can rank differently. The two paths differ in kind, as only one has its rows in step at its top."}, "the polarisation that reverses by the tetragonal structure, in μC/cm²": {"r²SCAN+rVV10": -1.0, "r²SCAN": -1.1, "PBEsol": -1.8, "methods_agree_on_the_sign": "yes among these, but the polar phase isn't kept in LDA"}, "the polarisation that reverses across the cation planes, in μC/cm²": {"r²SCAN+rVV10": 5.5, "r²SCAN": 4.9, "PBEsol": 5.5, "methods_agree_on_the_sign": "yes among these, but the polar phase isn't kept in LDA"}}, "r²SCAN+rVV10_structure_at_the_top_by_the_tetragonal_structure": {"cell_A": [[10.537, 0.0, 0.0], [0.0, 10.256, 0.0], [0.0, 0.0, 10.262]], "fractional_positions": {"La": "0.0036 0.9866 0.0226; 0.0049 0.2631 0.2612", "Zr": "0.9913 0.0104 0.5217; 0.0069 0.2460 0.7734; 0.9810 0.5115 0.0136; 0.9910 0.5065 0.5271; 0.9917 0.7484 0.2805; 0.0081 0.7433 0.7706; 0.2618 0.0161 0.2793; 0.2572 0.0070 0.7678; 0.2623 0.2447 0.0060; 0.2412 0.2449 0.5257; 0.2616 0.4973 0.2754; 0.2541 0.5010 0.7686; 0.2589 0.7565 0.0037; 0.2360 0.7533 0.5167; 0.4925 0.9986 0.0260; 0.4947 0.0057 0.5227; 0.5079 0.2489 0.2717; 0.5162 0.2429 0.7731; 0.4881 0.4985 0.0270; 0.4902 0.5063 0.5258; 0.5010 0.7444 0.2786; 0.5085 0.7393 0.7749; 0.7563 0.0074 0.2769; 0.7561 0.0010 0.7727; 0.7410 0.2342 0.0266; 0.7440 0.2509 0.5227; 0.7558 0.5050 0.2745; 0.7536 0.4994 0.7736; 0.7333 0.7408 0.0274; 0.7361 0.7505 0.5248", "O": "0.1601 0.1326 0.1417; 0.1181 0.1115 0.4020; 0.1439 0.1165 0.6460; 0.1213 0.1274 0.8875; 0.1113 0.4533 0.1432; 0.1708 0.3681 0.3870; 0.0867 0.3618 0.6251; 0.1629 0.3651 0.8777; 0.1000 0.7783 0.1216; 0.0998 0.6189 0.3927; 0.1454 0.6188 0.6491; 0.1091 0.6220 0.9040; 0.1623 0.8618 0.3659; 0.0781 0.8569 0.6179; 0.1579 0.8658 0.8684; 0.4015 0.1321 0.1439; 0.3619 0.1440 0.3958; 0.3961 0.1340 0.6456; 0.3661 0.1198 0.8934; 0.3460 0.3804 0.1315; 0.4175 0.3991 0.3705; 0.3380 0.3908 0.6252; 0.4111 0.3712 0.8848; 0.3783 0.6330 0.1417; 0.3521 0.6394 0.3941; 0.3942 0.6367 0.6429; 0.3589 0.6187 0.8910; 0.3246 0.9012 0.1212; 0.4115 0.8958 0.3734; 0.3300 0.8942 0.6199; 0.4028 0.8698 0.8843; 0.6370 0.1046 0.1443; 0.6051 0.1153 0.3942; 0.6462 0.1197 0.6446; 0.6081 0.1094 0.8953; 0.5910 0.3534 0.1207; 0.6617 0.3560 0.3717; 0.5870 0.3643 0.6274; 0.6671 0.3522 0.8725; 0.6337 0.6081 0.1439; 0.6015 0.6134 0.3934; 0.6432 0.6175 0.6449; 0.6024 0.6067 0.8937; 0.5742 0.8472 0.1238; 0.6557 0.8591 0.3771; 0.5804 0.8628 0.6320; 0.6572 0.8574 0.8807; 0.8719 0.1230 0.1433; 0.8516 0.1333 0.4013; 0.8976 0.1372 0.6434; 0.8561 0.1360 0.8864; 0.8419 0.3824 0.1237; 0.8971 0.4066 0.3898; 0.8365 0.3896 0.6302; 0.9149 0.3925 0.8709; 0.8865 0.6234 0.1497; 0.8466 0.6460 0.3935; 0.8929 0.6359 0.6448; 0.8506 0.6321 0.8962; 0.8308 0.8666 0.1412; 0.9151 0.9020 0.3702; 0.8262 0.8994 0.6120; 0.9013 0.8802 0.8560"}}, "notes_on_the_results": {"doubts": ["The cell that is listed as the polar phase is strongly distorted, and lies 26% of the way to the tetragonal phase. The other energies count from it.", "In LDA, the polar phase relaxed to a structure nearer to the tetragonal phase. It ended 0.32 Å rms from the pure tetragonal phase, with 2 atoms over 0.7 Å from its sites, and 43% of the way to the polar phase.", "The free path reaches the same state as the route by the tetragonal structure over a lower top whose rows are also in step, so that band's barrier may be only an upper bound. The rest of the free path needn't be uniform, though."]}, "run_times": ["tighter r²SCAN+rVV10 relaxations of the phases in our DFT code, 4 runs (95 atoms): 105 to 209 s each on 8 vCPUs (Intel Xeon).", "one route's r²SCAN+rVV10 relaxations and elastic bands in our DFT code, with starts and steps from PET-MAD, 3 runs (95 atoms): 351 to 1,509 s each on 16 vCPUs (AMD EPYC).", "a search for paths with PET-MAD, and its r²SCAN+rVV10 saddles in our DFT code, 2 runs (95 atoms): 659 to 1,113 s each on 16 vCPUs (AMD EPYC, Intel Xeon).", "r²SCAN+rVV10 single points in our DFT code, with a search for lower electronic states and Bader charges (95 atoms): 1,985 s on 8 vCPUs (Intel Xeon).", "the phases, bands and saddle relaxed again in r²SCAN, in our DFT code, with steps from PET-MAD (95 atoms): 2,800 s on 8 vCPUs (Intel Xeon).", "tighter r²SCAN relaxations of the phases in our DFT code (95 atoms): 294 s on 8 vCPUs (AMD EPYC).", "r²SCAN single points in our DFT code, with a search for lower electronic states (95 atoms): 727 s on 8 vCPUs (Intel Xeon).", "the phases, bands and saddle relaxed again in PBEsol, in our DFT code, with steps from PET-MAD (95 atoms): 3,157 s on 8 vCPUs (Intel Xeon).", "tighter PBEsol relaxations of the phases in our DFT code (95 atoms): 241 s on 8 vCPUs (AMD EPYC).", "PBEsol single points in our DFT code, with a search for lower electronic states (95 atoms): 191 s on 8 vCPUs (AMD EPYC).", "the phases, bands and saddle relaxed again in LDA, in our DFT code, with steps from PET-MAD (95 atoms): 397 s on 8 vCPUs (Intel Xeon).", "tighter LDA relaxations of the phases in our DFT code (95 atoms): 158 s on 8 vCPUs (Intel Xeon).", "LDA single points in our DFT code, with a search for lower electronic states (95 atoms): 65 s on 8 vCPUs (AMD EPYC).", "HSE06 single points in our DFT code, with a search for lower electronic states (95 atoms): 3,221 s on 16 vCPUs (Intel Xeon).", "r²SCAN+rVV10 single points in our DFT code, with a search for lower electronic states and Berry phases (95 atoms): 719 s on 16 vCPUs (AMD EPYC).", "r²SCAN single points in our DFT code, with a search for lower electronic states and Berry phases (95 atoms): 6,675 s on 8 vCPUs (Intel Xeon).", "PBEsol single points in our DFT code, with a search for lower electronic states and Berry phases (95 atoms): 941 s on 8 vCPUs (Intel Xeon)."]}